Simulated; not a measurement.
{"formula": "Sr3Rh3Cu8", "space_group": "Immm", "property": "Bader charges", "method": {"name": "r²SCAN, with Bader's analysis of the density", "program": "our DFT code", "known_error": "In our tests on over 100 crystals, our DFT code's and VASP's mean charges of an element differed by 0.01 e in the median, and by about 0.3 e at most, in perchlorates, where our DFT code's match a calculation with all the electrons."}, "notes": ["Sites are numbered by element in the order of the structure's list, and are given only where an element's atoms differ by 0.05 e or more.", "A Bader charge is not an oxidation state: in a salt it's usually smaller, and in an alloy it also counts how the atoms share the space.", "Our own script averages the atoms' charges, and gives any maximum of the density on a bond between two like atoms of a non-metal or metalloid to those atoms.", "Electrons between the atoms, as in an electride, count as an atom's unless the density has a maximum there."], "values": {"mean_charges_e": {"Sr": 1.35, "Rh": -0.67, "Cu": -0.26}, "charges_of_unlike_sites_e": {"Sr1": 1.4, "Sr2": 1.33, "Cu1": -0.21, "Cu2": -0.31}, "mean_basin_volumes_Å3": {"Sr": 19.5, "Rh": 21.2, "Cu": 17.1}}, "structure": {"cell": {"a": 4.185, "b": 10.084, "c": 12.272}, "sites": [["Sr", "2a", 0, 0, 0], ["Sr", "4i", 0, 0, 0.3212], ["Rh", "2d", 0.5, 0, 0.5], ["Rh", "4h", 0, 0.2226, 0.5], ["Cu", "8l", 0, 0.2754, 0.108], ["Cu", "8l", 0, 0.293, 0.3031]], "relaxed_in": "r²SCAN", "starting_structure": "a calculated one from the Alexandria database"}, "ground_state": {"method": "r²SCAN", "program": "our DFT code", "energy_above_hull_meV_per_atom": 124, "magnetic_order": "none"}, "run_times": {"this_property": ["Our DFT code, r²SCAN single point with Bader charges (14 atoms, 375 k-points): 30 s on 16 vCPUs (Intel Xeon)."]}}